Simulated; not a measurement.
{"formula": "TiNb4Mo3", "space_group": "Pmmm", "property": "plasma frequency and Fermi velocity", "method": {"name": "r²SCAN", "program": "The DFT code and BoltzTraP2 26.3.1", "known_error": "In our tests on 28 metals, its plasma frequencies missed the measured ones by 13% in the median and were mostly too high, most of all in the magnets Fe and FeSn, at 1.7 and 2.6 times the measured."}, "notes": ["BoltzTraP2 interpolated the bands from 4620 irreducible k-points. The sums over the Fermi surface are at 300 K, without spin–orbit coupling. The plasma frequency is Drude's, unscreened. All electrons are taken to have one mean free path λ, which isn't calculated. Correlations that make electrons heavier are left out."], "structure": {"cell": {"a": 3.226, "b": 4.581, "c": 9.114}, "sites": [["Ti", "1a", 0, 0, 0], ["Nb", "1f", 0.5, 0.5, 0], ["Nb", "1h", 0.5, 0.5, 0.5], ["Nb", "2s", 0.5, 0, 0.2575], ["Mo", "1c", 0, 0, 0.5], ["Mo", "2r", 0, 0.5, 0.2454]], "relaxed_in": "r²SCAN", "starting_structure": "a calculated one from the Alexandria database"}, "values": {"plasma_frequency_eV": 5.94, "rms_fermi_velocity_1e5_m_per_s": 4.93, "resistivity_times_mean_free_path_1e-16_ohm_m2": 7.61, "lowest_plasma_frequency_eV": 4.85, "highest_plasma_frequency_eV": 6.98, "resistivity_times_mean_free_path_along_best_axis_1e-16_ohm_m2": 5.42, "resistivity_times_mean_free_path_along_worst_axis_1e-16_ohm_m2": 11.7}, "ground_state": {"method": "r²SCAN", "program": "dft", "energy_above_hull_meV_per_atom": 22, "magnetic_order": "none"}, "notes_on_the_results": {"notes": ["The plasma frequency is 6.98 eV along a, 5.78 along b and 4.85 along c, with a root mean square of 5.94. On their own k-mesh, these sums have 0.93 states per eV and atom at the Fermi level.", "The resistivity times λ is 5.42 × 10⁻¹⁶ Ω m² along a, 8.04 along b and 11.7 along c, with a harmonic mean of 7.61."]}, "run_times": {"this_property": ["r²SCAN single point with band energies (8 atoms, 324 k-points, bands at 112 k-points): 24 s on 4 vCPUs (AMD EPYC).", "r²SCAN single point with band energies, 11 runs (8 atoms, 324 k-points): from 8 s (bands at 249 k-points) to 28 s (bands at 1,540 k-points) on 16 vCPUs (AMD EPYC), summing to 2.8 min.", "BoltzTraP2, band interpolation and Boltzmann transport, 4 runs (8 atoms, 10 bands): from 7 s (112 irreducible k-points) to 24 s (1,690 irreducible k-points) on 4 vCPUs (AMD EPYC), summing to 49 s.", "BoltzTraP2, band interpolation and Boltzmann transport (8 atoms, 10 bands, 4,620 irreducible k-points): 1.8 min on 32 vCPUs (AMD EPYC).", "Together these used 1.8 vCPU-hours."]}}